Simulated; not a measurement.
{"material": "amorphous SiO₂/largely crystalline HfO₂ with an oxide layer of 75% Sc and 25% Sm", "family": "dipole layers between amorphous silica and largely crystalline hafnia", "design": {"dopant": "Sm", "codopant": "Sc", "share": 75}, "added_cations_1e14_per_cm2": {"Sc": 5.44, "Sm": 1.81}, "method": "Learned potentials made this structure. NEP89 quenched the two films, and PET-MAD relaxed them, and then, with every mass set to 25 u, melted the middle of the stack at 5000 K, held it at 3200 K for 4.5 ps, cooled it to 1400 K in 9 ps and then to 100 K, and relaxed it. r²SCAN in our DFT code at 500 eV (PAW, Γ point, dipole correction) then relaxed it for up to 12 steps, towards 0.12 eV/Å. Atoms tagged 0 stayed where the potentials put them, and those tagged 2 moved as one body. The undoped stacks' and crystalline oxides' values were calculated beforehand in our DFT code, with the same PAW files. A threshold shift is the vacuum step of a blank, which is the same stack with a layer of HfO₂, less this stack's. The learned potential is poor for open 4f shells, so it melted Y in place of Sm, and only the DFT relaxation tells the two apart. There Sm is trivalent, with its 4f electrons held in the core, so their levels are left out of the gap.", "check_against_measurements": "This method missed its check: for six elements, differences between mean shifts were 0.32 V off, where 0.25 was allowed and predicting no change gives 0.44. That supports a large change's direction, and not its size. The other quantities are unchecked. Measured with Sc alone, in other stacks: −0.05 V for a whole film of its oxide, with fixed charge taken out (Adachi et al., ECS Transactions 11(4), 157, 2007). No measured shift was compared for Sm.", "limits": "There is no silicon channel, gate metal or fixed charge, and the layer was put at the interface by hand. The potentials have no explicit long-range electrostatics. PET-MAD's energies favour large dipoles more than r²SCAN's do, so it probably exaggerates differences between layers. The slab's free faces can set its gap. The melt's height is fixed by an assumed volume for each oxide, which the added thickness mostly repeats.", "note": "This is one small glass. Its step scatters from glass to glass by 0.6 to 1.2 V, depending on the layer, so only the mean of many is a prediction. A state's shares are as our DFT code divides it among the atoms, and another division would give other shares.", "caution": "Some of these results are doubtful; see the notes after them.", "zero_of_the_shifts": "The blank only adds HfO₂ to HfO₂, which should shift nothing, yet its vacuum step lies 0.26 ± 0.05 V from that of the stack with no layer, for an unknown cause. So the zero of these shifts is unsure by about that much, and those from the blank were mostly more negative than the measured ones. This layer's mean shift is negative from the blank and positive from the stack with no layer, so the calculation doesn't show which way it moves a threshold.", "threshold_shift_of_all_cells_V": {"mean": -0.193, "standard_error": 0.064, "cells": 128, "mean_from_the_stack_with_no_layer": 0.072}, "r2SCAN": {"vacuum_step_hafnia_less_silica_eV": -1.798, "slab_gap_eV": 4.453, "highest_filled_state_shares": {"O": 0.95, "Si": 0.0, "Hf": 0.04, "Sc": 0.0, "Sm": 0.0}, "lowest_empty_state_shares": {"O": 0.39, "Si": 0.0, "Hf": 0.58, "Sc": 0.02, "Sm": 0.0}, "threshold_shift_V": 0.695, "largest_force_left_eV_per_angstrom": 0.08, "dopants": {"Sc": {"effective_coordination_number": 4.74, "oxygen_bond_angstrom": 2.076, "share_of_its_oxygens_on_Si": 0.48, "share_of_its_oxygens_on_Hf": 0.7}, "Sm": {"effective_coordination_number": 5.4, "oxygen_bond_angstrom": 2.328, "share_of_its_oxygens_on_Si": 0.58, "share_of_its_oxygens_on_Hf": 0.58}}, "Si_O_Si_bridges": 37, "oxygens_on_one_Si": 22, "O_O_bonds": 0}, "structure_from_the_learned_potentials": {"cell_angstrom": [10.5, 10.5, 29.0], "elements": "O Si O Si O O Si Si O Si O Si O O O O Si O O O O Si Si O O O Si O O O O O Si O O O O Si O O O O Si O O Si Si Si O O O Si O O Si O O O O O O Si Si O O O O O Si Si Si Si O O O O O Hf O Hf O Hf O O O O Hf O O O Hf O O O Hf Hf O O O O O Hf O O O Hf O O O O O Hf Hf Hf Hf Hf Hf O O Hf O O O O Hf Hf O Hf O O Hf O Hf O O O O Hf Hf Hf O O O O O O O Sc Sc Sm Sc Sc O O O O O O O O Sc Sc O Sm", "tags": "11000111100000111010100001100110101010001001010000001100100111111111110012121112111122121221121111122122122212211212212221221212222211112212121111111111111111111111", "positions_angstrom": [[0.602, 8.215, 12.741], [7.156, 2.732, 11.294], [5.775, 4.204, 5.673], [0.482, 7.724, 6.316], [7.397, 4.171, 7.682], [2.809, 3.564, 10.091], [5.584, 0.222, 10.828], [3.29, 10.042, 16.402], [7.267, 5.374, 17.966], [7.151, 4.893, 6.236], [1.87, 5.605, 8.551], [2.647, 4.184, 8.562], [4.549, 8.046, 6.574], [10.038, 4.964, 7.547], [7.273, 2.905, 9.733], [5.766, 6.173, 11.311], [5.849, 7.083, 10.02], [0.224, 9.252, 5.772], [7.372, 7.755, 9.968], [6.677, 8.81, 7.687], [5.883, 1.732, 11.394], [1.114, 0.074, 6.224], [10.056, 5.0, 5.916], [2.691, 8.866, 8.477], [0.391, 0.531, 7.592], [2.04, 4.948, 12.121], [2.271, 3.368, 11.626], [0.072, 7.45, 7.891], [1.223, 1.496, 5.443], [10.29, 5.952, 10.114], [0.788, 2.665, 11.572], [8.544, 4.627, 5.412], [3.49, 9.241, 9.811], [0.797, 4.043, 5.436], [3.272, 2.684, 12.764], [3.434, 2.932, 5.727], [6.877, 10.277, 9.951], [5.918, 7.465, 7.205], [4.088, 4.281, 7.826], [10.306, 6.548, 5.434], [4.897, 3.037, 16.481], [8.363, 1.619, 7.777], [0.286, 5.98, 8.572], [8.59, 2.178, 11.97], [2.669, 10.062, 6.277], [9.698, 1.706, 16.197], [9.507, 0.617, 8.4], [7.537, 9.067, 9.032], [5.611, 6.534, 8.497], [2.092, 7.518, 6.264], [8.942, 9.605, 8.504], [4.738, 3.371, 6.63], [7.022, 4.016, 12.26], [9.866, 1.129, 9.923], [7.131, 2.637, 8.167], [1.788, 3.089, 7.689], [1.406, 6.089, 14.199], [5.706, 2.26, 7.4], [6.842, 6.506, 6.268], [9.735, 4.301, 13.912], [4.244, 0.196, 9.864], [10.092, 1.521, 11.481], [8.437, 7.481, 14.71], [8.362, 6.795, 13.172], [6.493, 4.503, 14.662], [4.692, 8.22, 10.132], [5.162, 10.006, 12.216], [2.276, 9.168, 10.85], [2.107, 8.683, 12.356], [2.723, 5.958, 13.254], [1.808, 2.898, 6.052], [3.081, 8.616, 6.912], [7.277, 7.997, 17.771], [1.946, 8.932, 23.584], [8.946, 5.374, 19.935], [5.446, 8.929, 23.58], [4.319, 0.193, 15.312], [0.286, 6.921, 19.358], [9.136, 2.552, 19.52], [3.697, 2.532, 23.146], [4.648, 5.912, 17.49], [3.79, 9.286, 19.155], [5.671, 2.005, 14.099], [3.639, 3.982, 18.806], [3.699, 4.002, 21.756], [7.198, 4.0, 21.764], [8.888, 4.17, 18.312], [1.955, 6.488, 23.529], [8.861, 7.864, 19.761], [0.196, 4.004, 21.768], [7.196, 2.527, 23.151], [9.876, 0.719, 17.524], [6.788, 7.438, 14.997], [8.946, 6.488, 23.536], [3.746, 6.155, 19.423], [0.234, 1.112, 19.442], [9.94, 3.28, 16.681], [9.192, 8.939, 14.804], [1.82, 5.4, 19.862], [1.95, 3.68, 23.576], [7.2, 1.275, 21.565], [8.807, 9.242, 18.23], [3.705, 6.53, 21.57], [0.189, 1.278, 21.57], [0.087, 5.432, 17.854], [5.449, 5.119, 22.052], [0.194, 9.25, 21.771], [7.199, 6.528, 21.574], [8.928, 10.499, 19.896], [3.695, 9.25, 21.764], [8.944, 3.679, 23.584], [5.594, 4.08, 18.117], [4.701, 3.629, 14.61], [3.698, 7.781, 23.157], [0.425, 9.941, 14.263], [0.196, 7.783, 23.164], [8.946, 5.12, 22.06], [2.422, 7.75, 19.279], [5.448, 1.236, 23.516], [7.196, 7.78, 23.16], [3.695, 1.275, 21.565], [2.013, 0.024, 19.938], [7.198, 9.247, 21.766], [5.448, 6.486, 23.53], [0.24, 5.041, 15.515], [0.195, 2.532, 23.154], [1.561, 2.435, 18.952], [5.447, 10.364, 22.047], [0.198, 6.53, 21.579], [8.944, 8.931, 23.588], [1.945, 10.367, 22.053], [5.444, 3.678, 23.577], [7.154, 6.775, 19.486], [5.166, 7.756, 19.425], [5.518, 2.494, 19.464], [7.181, 0.174, 17.862], [1.945, 1.24, 23.521], [8.945, 10.367, 22.054], [7.265, 1.453, 19.394], [1.949, 5.12, 22.054], [0.228, 1.252, 15.078], [8.942, 1.237, 23.527], [8.232, 1.763, 15.422], [5.601, 5.279, 19.964], [4.153, 5.434, 13.796], [7.3, 2.855, 17.791], [10.36, 0.362, 12.531], [5.689, 7.44, 16.725], [3.592, 1.849, 19.508], [10.287, 6.126, 12.238], [4.125, 0.718, 13.321], [6.43, 5.956, 13.122], [2.006, 4.266, 16.101], [5.21, 0.005, 19.95], [4.134, 8.75, 17.064], [3.074, 7.398, 12.609], [9.312, 6.474, 15.635], [3.472, 0.457, 17.805], [2.397, 9.976, 13.304], [1.839, 9.703, 15.845], [1.805, 4.145, 18.029], [8.051, 3.272, 13.944], [0.071, 8.41, 18.05], [6.207, 1.237, 16.19]]}, "structure_after_r2SCAN": {"cell_angstrom": [10.5, 10.5, 29.0], "elements": "O Si O Si O O Si Si O Si O Si O O O O Si O O O O Si Si O O O Si O O O O O Si O O O O Si O O O O Si O O Si Si Si O O O Si O O Si O O O O O O Si Si O O O O O Si Si Si Si O O O O O Hf O Hf O Hf O O O O Hf O O O Hf O O O Hf Hf O O O O O Hf O O O Hf O O O O O Hf Hf Hf Hf Hf Hf O O Hf O O O O Hf Hf O Hf O O Hf O Hf O O O O Hf Hf Hf O O O O O O O Sc Sc Sm Sc Sc O O O O O O O O Sc Sc O Sm", "tags": "11000111100000111010100001100110101010001001010000001100100111111111110012121112111122121221121111122122122212211212212221221212222211112212121111111111111111111111", "positions_angstrom": [[0.393, 8.145, 12.682], [7.043, 2.709, 11.258], [5.775, 4.204, 5.673], [0.482, 7.724, 6.316], [7.397, 4.171, 7.682], [2.739, 3.574, 10.105], [5.524, 0.164, 10.827], [2.922, 9.735, 16.262], [6.758, 4.993, 17.841], [7.151, 4.893, 6.236], [1.87, 5.605, 8.551], [2.647, 4.184, 8.562], [4.549, 8.046, 6.574], [10.038, 4.964, 7.547], [7.246, 2.932, 9.722], [5.67, 6.141, 11.276], [5.836, 7.078, 10.015], [0.224, 9.252, 5.772], [7.36, 7.753, 9.975], [6.677, 8.81, 7.687], [5.799, 1.692, 11.318], [1.114, 0.074, 6.224], [10.056, 5.0, 5.916], [2.691, 8.866, 8.477], [0.391, 0.531, 7.592], [1.906, 4.927, 12.163], [2.154, 3.375, 11.618], [0.072, 7.45, 7.891], [1.223, 1.496, 5.443], [10.226, 5.899, 10.071], [0.675, 2.666, 11.594], [8.544, 4.627, 5.412], [3.439, 9.181, 9.84], [0.797, 4.043, 5.436], [3.146, 2.669, 12.745], [3.434, 2.932, 5.727], [6.816, 10.259, 9.927], [5.918, 7.465, 7.205], [4.088, 4.281, 7.826], [10.306, 6.548, 5.434], [4.453, 2.771, 16.275], [8.363, 1.619, 7.777], [0.286, 5.98, 8.572], [8.482, 2.191, 11.938], [2.669, 10.062, 6.277], [9.406, 1.472, 16.15], [9.507, 0.617, 8.4], [7.537, 9.067, 9.032], [5.611, 6.534, 8.497], [2.092, 7.518, 6.264], [8.942, 9.605, 8.504], [4.738, 3.371, 6.63], [6.824, 3.959, 12.241], [9.838, 1.154, 9.906], [7.131, 2.637, 8.167], [1.788, 3.089, 7.689], [1.114, 6.012, 14.243], [5.706, 2.26, 7.4], [6.842, 6.506, 6.268], [9.438, 4.21, 13.985], [4.121, 0.164, 9.955], [9.976, 1.532, 11.467], [8.103, 7.436, 14.624], [8.078, 6.733, 13.112], [6.253, 4.346, 14.632], [4.696, 8.229, 10.128], [5.133, 9.941, 12.223], [2.202, 8.952, 10.828], [1.915, 8.602, 12.347], [2.48, 5.914, 13.369], [1.808, 2.898, 6.052], [3.081, 8.616, 6.912], [6.698, 7.625, 17.688], [1.391, 8.507, 23.477], [8.326, 4.93, 19.875], [4.891, 8.505, 23.473], [3.977, -0.09, 15.209], [-0.189, 6.625, 19.298], [8.614, 2.14, 19.419], [3.142, 2.107, 23.039], [4.196, 5.582, 17.393], [3.272, 8.891, 19.025], [5.452, 1.817, 13.97], [3.096, 3.617, 18.659], [3.144, 3.577, 21.648], [6.643, 3.576, 21.657], [8.365, 3.795, 18.254], [1.4, 6.064, 23.422], [8.327, 7.428, 19.621], [-0.359, 3.58, 21.661], [6.641, 2.103, 23.044], [9.435, 0.404, 17.408], [6.452, 7.314, 14.877], [8.391, 6.063, 23.429], [3.218, 5.748, 19.296], [-0.252, 0.641, 19.327], [9.634, 3.012, 16.742], [8.815, 8.909, 14.673], [1.277, 5.007, 19.774], [1.395, 3.255, 23.469], [6.645, 0.85, 21.458], [8.265, 8.843, 18.151], [3.15, 6.105, 21.463], [-0.366, 0.854, 21.463], [-0.484, 5.209, 17.817], [4.894, 4.694, 21.945], [-0.361, 8.825, 21.664], [6.644, 6.103, 21.467], [8.398, 10.091, 19.803], [3.14, 8.825, 21.657], [8.389, 3.254, 23.477], [5.059, 3.712, 17.982], [4.476, 3.456, 14.447], [3.143, 7.356, 23.05], [0.119, 9.822, 14.168], [-0.359, 7.358, 23.057], [8.391, 4.695, 21.953], [1.906, 7.339, 19.148], [4.893, 0.811, 23.409], [6.642, 7.355, 23.053], [3.14, 0.85, 21.458], [1.501, -0.427, 19.828], [6.644, 8.822, 21.659], [4.893, 6.061, 23.423], [-0.119, 5.016, 15.561], [-0.36, 2.107, 23.047], [1.06, 2.016, 18.978], [4.892, 9.939, 21.94], [-0.357, 6.106, 21.472], [8.389, 8.506, 23.481], [1.39, 9.942, 21.946], [4.889, 3.253, 23.47], [6.586, 6.365, 19.373], [4.61, 7.356, 19.379], [4.996, 2.096, 19.304], [6.737, -0.204, 17.803], [1.39, 0.815, 23.414], [8.39, 9.942, 21.947], [6.774, 1.087, 19.312], [1.394, 4.696, 21.947], [0.023, 1.09, 15.089], [8.388, 0.812, 23.42], [7.989, 1.586, 15.315], [5.062, 4.864, 19.855], [3.897, 5.376, 13.934], [6.8, 2.49, 17.686], [10.158, 0.325, 12.474], [5.21, 7.07, 16.533], [3.082, 1.444, 19.405], [10.041, 6.008, 12.217], [3.916, 0.55, 13.246], [6.204, 5.863, 13.114], [1.557, 4.221, 16.205], [4.645, -0.389, 19.842], [3.707, 8.414, 16.932], [2.876, 7.369, 12.789], [8.972, 6.5, 15.614], [2.968, 0.106, 17.682], [2.146, 9.967, 13.188], [1.498, 9.356, 15.655], [1.18, 3.752, 18.037], [7.799, 3.135, 13.929], [-0.367, 8.23, 18.103], [5.908, 0.954, 16.061]]}, "notes_on_the_results": {"known_limit": "Where our DFT code holds a lanthanide's 4f shell in the core, it uses pslibrary's PAW files with an added f projector. That projector was set by agreement with VASP, so a repeat in VASP isn't wholly independent. "}, "run_times": ["melt and quench of 2 cells with the learned potential PET-MAD, 64 runs (164 atoms): 2,531 to 5,647 s each on 4 vCPUs (AMD EPYC, Intel Xeon).", "r²SCAN relaxation in our DFT code, 128 runs (164 atoms): 131 to 772 s each on 16 vCPUs (AMD EPYC, Intel Xeon).", "HSE06 single point in our DFT code, 4 runs (164 atoms): 539 to 1,003 s each on 16 vCPUs (AMD EPYC, Intel Xeon)."]}